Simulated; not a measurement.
{"material": "amorphous Ga₁₇Se₈₃", "nominal_atomic_percent": {"Ga": 17.0, "Se": 83.0}, "how_its_cells_were_made": "A learned potential (a NEP) cooled 6 melts of about 100 atoms (starting temperature 1200 K) at 0.7 K/ps, under 0.3 GPa, and another, PET-MAD, annealed them. VASP, in r²SCAN+rVV10 without spin, then relaxed each glass's atoms and volume at 0 K. The melts were cooled under a load, which was chosen to bring six trial glasses near their measured densities. So fast a quench leaves more disorder than a real glass has, and the composition may really crystallise or unmix.", "cell": "Number 4 of 6. One cell's values scatter about the glass's.", "atoms_in_the_cell": {"Ga": 16, "Se": 81}, "structure": {"method": "A learned potential's quench, last relaxed in r²SCAN+rVV10 by our DFT code.", "cubic_cell_side_angstrom": 14.138, "positions_angstrom": {"Ga": [[9.52, 2.88, 10.01], [5.83, 14.06, 13.71], [9.23, 13.28, 10.65], [3.06, 12.06, 1.3], [3.16, 5.14, 13.79], [11.94, 0.38, 11.6], [6.14, 8.93, 10.25], [5.09, 10.61, 12.91], [12.36, 3.26, 9.28], [0.9, 0.89, 8.83], [6.55, 5.27, 11.17], [4.32, 2.41, 11.68], [2.85, 1.74, 0.98], [2.71, 9.73, 9.72], [2.55, 13.38, 12.2], [11.2, 6.23, 8.83]], "Se": [[3.33, 11.91, 8.96], [0.77, 4.94, 13.51], [9.35, 4.93, 3.24], [11.48, 2.14, 4.67], [12.97, 0.66, 13.72], [5.75, 10.14, 8.18], [7.09, 6.92, 9.51], [3.52, 11.04, 4.77], [1.92, 12.03, 3.41], [4.04, 8.8, 11.54], [11.11, 12.04, 1.26], [9.65, 1.25, 11.84], [10.97, 4.71, 10.78], [3.87, 6.09, 5.49], [6.32, 2.06, 12.89], [3.74, 0.34, 6.29], [0.79, 1.36, 2.17], [10.49, 10.13, 6.51], [0.41, 9.24, 9.76], [8.63, 11.41, 5.88], [8.89, 4.16, 13.95], [12.61, 12.8, 7.18], [3.65, 7.24, 0.73], [4.92, 12.78, 11.83], [7.7, 4.04, 1.82], [12.96, 11.86, 2.77], [8.77, 11.79, 12.76], [3.57, 2.09, 4.65], [7.18, 7.84, 1.55], [4.34, 1.4, 9.5], [8.8, 13.38, 7.13], [10.82, 7.31, 1.04], [7.46, 13.08, 9.09], [13.67, 8.12, 2.59], [0.85, 8.68, 12.86], [1.41, 12.94, 10.02], [4.43, 14.11, 1.55], [12.54, 9.79, 3.75], [6.72, 1.35, 4.92], [13.14, 5.01, 5.03], [12.8, 9.76, 13.17], [2.57, 2.56, 8.48], [4.06, 3.72, 1.36], [8.35, 1.01, 3.28], [7.23, 7.55, 5.18], [1.36, 2.55, 4.13], [13.69, 1.86, 10.65], [13.59, 5.31, 8.74], [6.9, 4.19, 7.57], [8.09, 6.04, 12.84], [11.44, 12.44, 10.5], [11.57, 6.75, 5.32], [6.27, 8.83, 3.47], [1.42, 12.0, 13.72], [4.85, 10.52, 1.08], [0.14, 9.29, 7.35], [8.15, 2.75, 6.28], [10.26, 0.09, 4.32], [11.24, 0.22, 1.07], [11.23, 8.47, 9.67], [3.8, 8.82, 7.64], [10.69, 2.11, 8.1], [1.64, 8.09, 3.77], [5.03, 12.8, 5.27], [7.76, 12.82, 0.43], [3.97, 6.45, 7.82], [7.33, 9.76, 12.28], [4.13, 4.86, 11.49], [2.54, 6.28, 2.62], [10.0, 5.81, 6.83], [6.09, 5.53, 4.9], [9.32, 8.88, 1.86], [11.22, 8.1, 12.96], [9.42, 9.25, 8.47], [0.6, 5.5, 6.66], [13.94, 0.53, 6.72], [11.15, 3.44, 2.78], [2.28, 1.58, 12.73], [0.41, 11.48, 6.68], [7.14, 3.19, 9.85], [0.55, 6.59, 11.85]]}}, "density": {"method": "The volume that VASP's r²SCAN+rVV10 gave after the learned potential's quench.", "known_error": "It was about 4% under the measured density in 32 chalcogenide glasses and films.", "g_per_cm3": 4.41}, "thermal_conductivity": {"method": "Calculated by the harmonic theory of Allen and Feldman, in r²SCAN+rVV10 without spin, by our plane-wave PAW DFT code. That relaxed the cell's atoms again at its volume, to 0.003 eV/Å, and found its force constants by perturbation theory, at 420 eV and Γ. They were interpolated to 4×4×4 wavevectors. The long-ranged forces of the Born charges are left out in this cell, where the filled and empty levels at that k-point, which may be a defect's, lie within 0.5 eV, and the levels there are smeared by 0.05 eV. A mode's diffusivity sums its couplings to the others by the heat flux, and we gave that sum's delta function a Gaussian's standard deviation of 0.38 meV, which is four spacings of the lower half of the modes. The modes have Bose–Einstein statistics, and the structure is frozen at every temperature. Anharmonicity, the long free paths of sound waves, any electrons' heat and a film's interfaces are left out.", "known_error": "It usually reads low, and it failed its check on changes. For about 35 chalcogenide glasses and films at room temperature, it gave a median of about 0.75 of the measured value, and 0.6 to 1.15 for eight in ten. Most bulk selenides read about 0.7, as did Ge₂Sb₂Te₅, the best-measured film, while one laboratory's films and two Te-rich glasses mostly read high. It followed the changes among bulk Ge–Ga–Se glasses, but among like tellurides it did worse than assuming none. Other temperatures are unchecked, and many such glasses soften or crystallise below 600 K.", "at_300_k_w_per_m_k": 0.14, "along_x_y_and_z_at_300_k_w_per_m_k": [0.14, 0.148, 0.134], "by_temperature_w_per_m_k": {"100 K": 0.128, "150 K": 0.135, "200 K": 0.138, "250 K": 0.139, "300 K": 0.14, "400 K": 0.141, "500 K": 0.142, "600 K": 0.142}}, "run_times": ["r²SCAN+rVV10 relaxation, perturbation theory and Allen–Feldman sums in our DFT code (97 atoms): 3,068 s on 16 vCPUs (AMD EPYC)."]}